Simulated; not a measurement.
{"formula": "Na3Ca2TaO6", "space_group": "Fddd", "property": "refractive index and optical absorption", "method": {"name": "r²SCAN by independent particles, moved to HSE06's gap, without excitons, local fields, phonons or spin–orbit coupling", "program": "dft", "known_error": "In our tests on 54 crystals with direct gaps over 1.2 eV, it missed the refractive index measured below the gap by 3% on average, while Abbe numbers were about a quarter too high, and absorption near the edge was often only half the measured."}, "notes": ["The onsets share the error of HSE06's gap. In our tests on 35 oxides of early transition metals to which it gave over 4 eV, HSE06's gap was always wider than the measured one, mostly an edge of absorption, by 1.0 eV on average.", "The remaining notes are on the crystal's structure and ground state.", "In a wide-gap oxide of Ti, V, Nb, Ta, Mo or W, the gap in r²SCAN is typically 0 to 15% below the measured edge of absorption, by our tests."], "caution": "Some of these results are doubtful; see the notes after them.", "values": {"refractive_index_at_long_wavelengths": 1.81, "electronic_permittivity": 3.28, "refractive_index_at_589_nm": 1.84, "refractive_index_at_589_nm_by_polarisation": {"along a": 1.83, "along b": 1.85, "along c": 1.85}, "birefringence_at_long_wavelengths": 0.022, "birefringence_at_589_nm": 0.023, "abbe_number": 39, "onset_of_direct_absorption_at_1_per_μm_eV": 6.21, "onset_above_band_gap_eV": 0.27, "onset_of_direct_absorption_at_10_per_μm_eV": 6.42, "direct_absorption_at_589_nm_per_μm": 0, "efficiency_of_an_ideal_solar_cell_0.5_μm_thick_by_direct_absorption_percent": 0.0}, "structure": {"origin_choice": 2, "cell": {"a": 6.573, "b": 9.459, "c": 19.596}, "sites": [["Na", "8a", 0.125, 0.125, 0.125], ["Na", "16g", 0.125, 0.125, 0.2885], ["Ca", "16g", 0.125, 0.125, 0.4556], ["Ta", "8b", 0.125, 0.125, 0.625], ["O", "16f", 0.125, 0.4125, 0.125], ["O", "32h", 0.0907, 0.3712, 0.8014]], "relaxed_in": "r²SCAN", "starting_structure": "a measured one from the Crystallography Open Database"}, "ground_state": {"method": "r²SCAN", "program": "dft", "energy_above_hull_meV_per_atom": 0, "magnetic_order": "none"}, "notes_on_the_results": {"notes": ["Every transition is moved up by 1.09 eV, which makes the least direct gap 5.98 eV, as in HSE06. The band gap in HSE06 is 5.93 eV, and without phonons nothing is absorbed between the two.", "The transition across r²SCAN's least direct gap, at Γ, is forbidden or nearly so: its Kane energy 2|p|²/m is under 0.01 eV. The first transition at that point whose mean Kane energy is 1 eV or more lies 0.38 eV higher.", "Some polarisation reaches 1 per μm at 6.17 eV, and at 6.31 eV all of them do, a spread of 0.15 eV. By axis, it is first reached at 6.17 eV along a, 6.21 eV along b and 6.31 eV along c.", "Up to 13 eV, the mean ε₂, smoothed, has peaks of 7.1 at 6.8 eV, 2.8 at 8.4 eV and 4.4 at 11.5 eV.", "Spin–orbit coupling, which is left out, narrows the least direct gap by 0.05 eV, and may move the onsets by as much."]}, "run_times": {"this_property": ["HSE06 single point with band energies (24 atoms, 25 k-points, bands at 5 k-points): 43 s on 16 vCPUs (AMD EPYC).", "r²SCAN single point with independent-particle optics, 2 runs (24 atoms, 48 k-points): 30 s (1 k-point for the optics, 74 empty bands) and 8.6 min (98 empty bands) on 4 vCPUs (AMD EPYC).", "Together these used 48 vCPU-minutes."]}}